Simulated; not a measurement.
{"property": "formation energy and charge levels of a defect in a 2D semiconductor or insulator", "host": "monolayer MoS₂ (2H)", "formula": "MoS2", "defect": "an adatom of vanadium (V)", "symbol": "V_ad", "series": ["Adatoms on monolayer MoS₂, with what is put in changing", "Monolayers with V as an adatom, with the host changing"], "method": "Plane-wave PAW DFT in our DFT code, on a free-standing monolayer that repeats only in its plane, with no symmetry and no vibrations. r²SCAN+rVV10 made 116 rough relaxations in a cell of 48 sites at one k-point, from different sites, remade bonds, random moves and net spins, and from the lowest neutral shapes among 120 relaxations in the learned potential PET-MAD and in another. r²SCAN+rVV10 relaxed the lowest few at each charge in the main cell of 108 sites at Γ, and HSE06, which has no dispersion here, relaxed the lowest few of those, and each charge's shape at the next. r²SCAN+rVV10 also tried HSE06's lowest. rev-vdW-DF2 relaxed only r²SCAN+rVV10's lowest, or failing that HSE06's. Each of these three functionals has its own lattice, which is held. Forces were brought under 0.025 eV/Å. The charges from −2 to +2 were tried. The screened hybrid is a single point on HSE06's structure. It is r²SCAN with a share of exact exchange that follows the sheet's calculated screening, from 6% at short range to 100% at long range. Spin–orbit coupling is only in the values that name it, which are single points with any moment along the normal. Each listed charge's lowest state in the main cell was tested by our DFT code's search for lower electronic states. A charged cell is corrected to a lone defect by our own form of the dielectric-slab correction (after Komsa and others, Phys. Rev. X 4, 031044), with r²SCAN+rVV10's static polarisabilities and the far atoms' potentials.", "lab_check_and_known_error": "This kind missed its lab check for levels, sites and ionisation energies, and passed it for the type of doping. The levels were measured by tunnelling in Mo and W dichalcogenides on substrates, while these sheets are free, and are themselves uncertain by 0.1 to 0.35 eV. With spin–orbit shifts added, HSE06's one-electron levels missed 21 measured depths by 0.30 eV on average (14% of the gap, against a mark of 10%), mostly by being shallower, and ordered 87% of clearly different pairs rightly. Its charge transition levels missed 12 by 0.29 eV (15%), the screened hybrid's by 0.27 (14%), and both ordered only 55% rightly. HSE06 had the measured type of doping in 24 of 26 cases, and the site, shape or spin in 10 of 14, some of them measured on thicker crystals, and two hosts' ionisation energies missed by 3% on average. Before doubtful measurements were set aside those were 25 of 29, 10 of 15 and, for three hosts, 6%. No formation energy was checked against a measurement. In r²SCAN+rVV10, and mostly in Mo and W dichalcogenides, a cell about twice as large moved formation energies and levels by 0.02 eV on average (under 1% of the mean energy or gap), though a shallow carrier's can move by 0.2. In that functional VASP repeated 49 formation energies to 0.02 eV on average (0.7% of their mean size), and 99 levels to under 0.01 eV (0.3% of the gap). In 59 cases from across this kind, a search with three times the starts found an HSE06 state that was over 0.1 eV lower (4% of a typical gap) at 10 of 195 charges, by up to 0.85 eV, though at none in a Mo or W dichalcogenide.", "definitions": "A defect counts as named while its guests stay near their sites and no other atom leaves its own by most of a bond. Other defects of the same atoms, such as swaps, weren't searched in full. Charge transition levels are thermodynamic, between the lowest shapes and spins found at each charge, and include the weakly screened energy of charging a sheet in vacuum. Of the band gaps, only the screened hybrid's and G₀W₀'s have that energy too, so a level just beyond another method's edge (a negative depth) can be inside a free sheet's gap. The screened hybrid's depths can be a few tenths of an eV too large, as its gap is mostly wider than G₀W₀'s and lacks spin–orbit coupling. A substrate or a dielectric would narrow the gap, and make donors and acceptors shallower. A carrier spreads over the cell if its mean weight on the outer half of the atoms is over 60% of that on all. A charge that is only such a carrier isn't counted, and a method that doesn't hold a charge has no value for its levels. A defect that is positive at mid-gap acts as a donor, and one that is negative as an acceptor, while a neutral one may still be a deep trap. There two charges are given where a level lies within 0.1 eV, and a neutral defect's spread carrier counts as given up. The screening length is 2π times the in-plane polarisability. One-electron levels are Kohn–Sham eigenvalues above that method's valence band, aligned by the far atoms with no charge correction. They're among the ten bands on either side of the last filled one, less those that spread over the cell. Without spin or spin–orbit coupling each holds two electrons. HSE06's solid reservoirs have r²SCAN+rVV10's cells, which are scaled to its own minimum unless they hold layers, chains or molecules. In a limit that is rich in one of the host's elements, the monolayer sets the other's, and no further compound is considered. A method in which the monolayer is unstable against its elements has no such limits. Heights count from the bent sheet, and nearest atoms are in Å from the defect's middle, with z along the normal. Moments are Hirshfeld's. A small v is a vacancy.", "notes": ["HSE06 suits metals poorly, so its formation energies that rest on metallic vanadium are less sure, though the levels don't rest on that. In HSE06, r²SCAN+rVV10 and rev-vdW-DF2 that metal has a cohesion of about 3.5, 4.9 and 5.6 eV an atom.", "In HSE06 the level to the charge -1 lies well inside the conduction band, and isn't listed.", "At the charge -2, HSE06 didn't hold a further electron at the defect.", "In HSE06 the charge +2 is stable over less than 0.15 eV, which is within the method's error."], "host_values": {"lattice_constants_Å": {"HSE06": [3.15], "r²SCAN+rVV10": [3.172], "rev-vdW-DF2": [3.17]}, "bonds_in_HSE06_Å": {"Mo–S": [2.39]}, "band_gap_eV": {"HSE06": 2.22, "screened hybrid": 2.75, "r²SCAN+rVV10": 1.77, "rev-vdW-DF2": 1.73, "r²SCAN+rVV10 with spin–orbit coupling": 1.73, "G₀W₀ from r²SCAN, on HSE06's structure": 2.49}, "valence_band_from_the_vacuum_eV": {"HSE06": -6.38, "screened hybrid": -6.66, "r²SCAN+rVV10": -6.16, "rev-vdW-DF2": -6.16, "r²SCAN+rVV10 with spin–orbit coupling": -6.12}, "static_screening_length_in_r²SCAN+rVV10_Å": 42.2, "formation_energy_eV_per_formula_unit": {"HSE06": -2.92, "r²SCAN+rVV10": -2.78, "rev-vdW-DF2": -2.68}}, "formation_energy_when_neutral_eV": {"from non-magnetic bcc V": {"HSE06": 1.97, "r²SCAN+rVV10": 2.46, "rev-vdW-DF2": 2.9}}, "energy_released_as_the_free_neutral_atom_joins_the_sheet_eV": {"HSE06": 1.55, "r²SCAN+rVV10": 2.45, "rev-vdW-DF2": 2.67}, "charge_with_the_Fermi_level_at_mid_gap": {"HSE06": "+1", "screened hybrid": "+1", "r²SCAN+rVV10": "+1 or 0", "rev-vdW-DF2": "0"}, "charges_stable_within_the_gap": {"HSE06": [2, 1, 0], "screened hybrid": [2, 1, 0]}, "charge_transition_levels": [{"transition": "(+2/+1)", "from_the_vacuum_eV": {"HSE06": -6.28, "screened hybrid": -6.33, "r²SCAN+rVV10": -6.4, "rev-vdW-DF2": -6.64, "r²SCAN+rVV10 with spin–orbit coupling": -6.4}, "above_the_valence_band_eV": {"HSE06": 0.1, "screened hybrid": 0.33, "r²SCAN+rVV10": -0.24, "rev-vdW-DF2": -0.48, "r²SCAN+rVV10 with spin–orbit coupling": -0.27}, "below_the_conduction_band_eV": {"HSE06": 2.12, "screened hybrid": 2.42, "r²SCAN+rVV10": 2.0, "rev-vdW-DF2": 2.21, "r²SCAN+rVV10 with spin–orbit coupling": 2.0}}, {"transition": "(+1/0)", "from_the_vacuum_eV": {"HSE06": -4.88, "screened hybrid": -5.12, "r²SCAN+rVV10": -5.26, "rev-vdW-DF2": -5.48, "r²SCAN+rVV10 with spin–orbit coupling": -5.26}, "above_the_valence_band_eV": {"HSE06": 1.5, "screened hybrid": 1.54, "r²SCAN+rVV10": 0.9, "rev-vdW-DF2": 0.68, "r²SCAN+rVV10 with spin–orbit coupling": 0.87}, "below_the_conduction_band_eV": {"HSE06": 0.73, "screened hybrid": 1.22, "r²SCAN+rVV10": 0.87, "rev-vdW-DF2": 1.05, "r²SCAN+rVV10 with spin–orbit coupling": 0.86}}], "agreement_of_the_methods": "HSE06, r²SCAN+rVV10 and rev-vdW-DF2 agree on the sign of the formation energy from the elements, and span 0.93 eV, or 32% of the largest. HSE06, screened hybrid, r²SCAN+rVV10 and rev-vdW-DF2 disagree on its charge at mid-gap, though a level lies close to there. From the vacuum, the 4 functionals' (+2/+1) levels span 0.36 eV, or 16% of HSE06's gap. From the vacuum, the 4 functionals' (+1/0) levels span 0.60 eV, or 27% of HSE06's gap.", "states": [{"charge": 2, "method": "HSE06", "net_spin_μB": 3, "structure": "One V lies 1.55 Å beyond the sheet's outer plane of atoms, in line with a site of Mo along the normal, with 3 S at 2.41 Å and 1 Mo at 3.12 Å.", "largest_moments_μB": ["V 2.82"], "Bader_charges_e": ["V +1.36"], "one_electron_levels_in_the_gap_eV": {"HSE06": ["1.44 (×2): up, empty, 60% on V, 21% on Mo, 19% on S", "1.78: up, empty, 37% on Mo, 34% on V, 29% on S", "2.00: down, empty, 64% on Mo, 28% on S, 8% on V", "2.08 (×2): down, empty, 42% on Mo, 34% on S, 24% on V", "2.20 (×3): down, empty, 52% on Mo, 34% on S, 15% on V"], "r²SCAN+rVV10 with spin–orbit coupling": ["0.72 (×2): empty", "1.31: empty", "1.38 (×2): empty", "1.49: empty", "1.57: empty", "1.61: empty", "1.70: empty"]}, "charge_correction_eV": 3.57, "nearest_atoms": ["V 0.00 0.00 3.14", "S 0.00 1.84 1.59", "S -1.59 -0.92 1.59", "S 1.60 -0.92 1.59", "Mo 0.00 0.00 0.02"], "next_states_found": [{"higher_by_eV": {"HSE06": 0.23}, "net_spin_μB": 3, "structure": "One V lies 1.59 Å beyond the sheet's outer plane of atoms, in a hollow, with 3 S at 2.41 Å and 3 Mo at 3.64 Å."}]}, {"charge": 1, "method": "HSE06", "net_spin_μB": 4, "structure": "One V lies 1.52 Å beyond the sheet's outer plane of atoms, in line with a site of Mo along the normal, with 3 S at 2.39 (×2) and 2.43 Å and 1 Mo at 3.05 Å.", "largest_moments_μB": ["V 3.30", "S 0.09", "S 0.09", "Mo 0.09", "Mo 0.08", "Mo 0.08", "S 0.07"], "Bader_charges_e": ["V +1.05"], "one_electron_levels_in_the_gap_eV": {"HSE06": ["0.41: up, filled, 64% on V, 19% on S, 17% on Mo", "1.02: up, filled, 60% on V, 21% on Mo, 19% on S", "2.15: up, empty, 74% on Mo, 20% on S, 7% on V"], "r²SCAN+rVV10 with spin–orbit coupling": ["0.06: filled", "0.61: filled", "0.91: filled", "1.33: empty", "1.64 (×2): empty", "1.71: empty"]}, "charge_correction_eV": 0.94, "nearest_atoms": ["V 0.00 0.00 3.11", "S 0.07 1.86 1.61", "S -1.57 -1.00 1.61", "S 1.65 -0.96 1.60", "Mo 0.04 -0.03 0.05"]}, {"charge": 0, "method": "HSE06", "net_spin_μB": 5, "structure": "One V lies 1.31 Å beyond the sheet's outer plane of atoms, in line with a site of Mo along the normal, with 3 S at 2.30 Å and 1 Mo at 2.86 Å.", "largest_moments_μB": ["V 3.20", "Mo 0.53", "S 0.14", "S 0.14", "S 0.14", "Mo 0.11", "Mo 0.11"], "Bader_charges_e": ["V +1.02"], "one_electron_levels_in_the_gap_eV": {"HSE06": ["0.26 (×2): up, filled, 64% on V, 18% on Mo, 18% on S", "0.87: up, filled, 55% on V, 25% on S, 20% on Mo", "1.38 (×2): up, filled, 37% on Mo, 37% on V, 27% on S"], "r²SCAN+rVV10 with spin–orbit coupling": ["0.61 (×2): filled", "1.07: filled", "1.12 (×2): filled"]}, "nearest_atoms": ["V 0.00 0.00 2.91", "S 0.00 1.92 1.67", "S 1.67 -0.96 1.67", "S -1.67 -0.96 1.67", "Mo 0.00 0.00 0.06"], "next_states_found": [{"higher_by_eV": {"HSE06": 0.17}, "net_spin_μB": 3, "structure": "One V lies 1.43 Å beyond the sheet's outer plane of atoms, in line with a site of Mo along the normal, with 3 S at 2.34, 2.36 and 2.39 Å and 1 Mo at 2.95 Å. Its moments are opposed (a broken-symmetry state), so this isn't a true gap between multiplets."}]}], "lowest_neutral_shapes_of_the_search": [{"method": "r²SCAN+rVV10, roughly, in the small cell", "above_the_lowest_eV": 0.0, "net_spin_μB": 5, "structure": "One V lies 1.30 Å beyond the sheet's outer plane of atoms, in line with a site of Mo along the normal, with 3 S at 2.29 Å and 1 Mo at 2.84 Å."}, {"method": "r²SCAN+rVV10, roughly, in the small cell", "above_the_lowest_eV": 0.45, "net_spin_μB": 5, "structure": "One V lies 1.28 Å beyond the sheet's outer plane of atoms, in a hollow, with 3 S at 2.29 Å and 3 Mo at 3.37 Å."}, {"method": "r²SCAN+rVV10, roughly, in the small cell", "above_the_lowest_eV": 0.78, "net_spin_μB": 1, "structure": "One V lies 0.93 Å beyond the sheet's outer plane of atoms, in a hollow, with 3 S at 2.15 Å and 3 Mo at 3.07 Å."}, {"method": "r²SCAN+rVV10, roughly, in the small cell", "above_the_lowest_eV": 1.22, "net_spin_μB": 1, "structure": "One V lies 0.09 Å beyond the sheet's outer plane of atoms, in a hollow, with 4 S at 2.21 (×2), 2.39 and 2.75 Å and 3 Mo at 2.25 and 2.98 (×2) Å. Of the host's atoms, these have drawn apart: Mo–S from 2.40 to 3.44 Å (×2)."}], "run_times": ["r²SCAN+rVV10 single point in our DFT code (48 atoms): 16 s on 4 vCPUs (AMD EPYC).", "r²SCAN+rVV10 rough relaxations of the search, up to eight in turn, in our DFT code, 21 runs (49 atoms): 41 to 3,014 s each on 4 vCPUs (AMD EPYC 9755).", "relaxations with a learned potential, and not DFT (49 atoms): 9 s on one shared H100.", "relaxations with the learned potential PET-MAD, and not DFT (49 atoms): 105 s on 16 vCPUs (AMD EPYC).", "r²SCAN+rVV10 single point in our DFT code, 6 runs (108 to 109 atoms): 25 to 183 s each on 16 vCPUs (AMD EPYC, AMD EPYC 9755).", "r²SCAN+rVV10 relaxation in our DFT code, 16 runs (109 atoms): 140 to 307 s each on 16 vCPUs (AMD EPYC 9755, Intel Xeon 6975P-C, Intel Xeon Platinum 8488C).", "HSE06 single point in our DFT code (108 atoms): 13 s on one H200.", "HSE06 relaxation in our DFT code, 14 runs (109 atoms): 16 to 38 s each on one H100.", "HSE06 search for a lower electronic state in our DFT code, 4 runs (109 atoms): 38 to 54 s each on one H100.", "r²SCAN+rVV10 search for a lower electronic state in our DFT code, 5 runs (109 atoms): 269 to 524 s each on 16 vCPUs (AMD EPYC 9755, Intel Xeon 6975P-C, Intel Xeon Platinum 8488C).", "screened hybrid single point in our DFT code (108 atoms): 22 s on one H200.", "screened hybrid single point with a search for a lower electronic state in our DFT code, 4 runs (109 atoms): 68 to 94 s each on one H100.", "rev-vdW-DF2 single point in our DFT code (108 atoms): 21 s on 16 vCPUs (AMD EPYC).", "rev-vdW-DF2 relaxation with a search for a lower electronic state in our DFT code, 4 runs (109 atoms): 181 to 384 s each on 16 vCPUs (AMD EPYC 9755, Intel Xeon 6975P-C).", "r²SCAN+rVV10 spin–orbit single point in our DFT code (108 atoms): 10 s on one H200.", "r²SCAN+rVV10 spin–orbit single point with a search for a lower electronic state in our DFT code, 4 runs (109 atoms): 26 to 37 s each on one H100."]}